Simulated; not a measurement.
{"formula": "RhPd5Pt4", "space_group": "C2/m", "property": "magnetic moments under pressure", "method": {"name": "r²SCAN, from cells of slightly less and more volume with the shape and atoms relaxed, at 0 K", "program": "dft", "known_error": "In our tests of r²SCAN on three strongly magnetic metals, the net moment's fall with pressure was within 12% of the measured one in two of them, but three times too small in YFe₂, and in 29 crystals whose d ln m/d ln V was 1 or more, another meta-GGA found no magnetic order in half, and typically differed by a factor of two in the rest."}, "notes": ["The values leave out spin–orbit coupling.", "The remaining notes are on the crystal's structure and ground state.", "The magnetic orders were compared without spin–orbit coupling, which is strong on Rh, and can change which is lowest.", "r²SCAN can give a metal moments that are too large, or that the real one lacks, and can choose the wrong order."], "values": {"log_moment_slope_with_log_volume": 4.95, "hydrostatic_bulk_modulus_GPa": 212}, "structure": {"cell": {"a": 14.367, "b": 2.757, "c": 7.865, "beta": 105.55}, "sites": [["Rh", "2a", 0, 0, 0], ["Pd", "2c", 0, 0, 0.5], ["Pd", "4i", 0.1985, 0, 0.5991], ["Pd", "4i", 0.4017, 0, 0.1976], ["Pt", "4i", 0.2004, 0, 0.0995], ["Pt", "4i", 0.4002, 0, 0.704]], "relaxed_in": "r²SCAN", "starting_structure": "a calculated one from the Alexandria database"}, "ground_state": {"method": "r²SCAN", "program": "dft", "energy_above_hull_meV_per_atom": 10, "magnetic_order": "ferromagnetic"}, "notes_on_the_results": {"notes": ["With 2% less and more volume (steps of 0.02 in ln V), and the shape and atoms relaxed, in the same magnetic order, the pressure changes by +4.48 and −4.01 GPa, which is a bulk modulus of 212 GPa. Each 1% of volume changes a by 0.32%, b by 0.31% and c by 0.37%, and the angles too.", "The integral of the spin density's size, which is 0.49 μB per atom, changes by −10.54% when squeezed and by +9.24% when stretched, so d ln m/d ln V is 4.95. The net moment changes by −0.467 and +0.408 μB per formula unit."]}, "run_times": {"this_property": ["r²SCAN relaxation in a fixed cell, 9 runs (10 atoms, 648 k-points, spin-polarised): from 26 s (1 step) to 2.2 min (3 steps) on 16 vCPUs, summing to 12 min."]}}